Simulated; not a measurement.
{"formula": "NaInCr4S8", "space_group": "F-43m", "property": "relaxed structure and formation energy", "method": {"name": "r²SCAN", "program": "dft", "known_error": "On compounds other than oxides and halides in our tests, it missed measured formation enthalpies by 0.06 eV per atom and volumes by 1.6% on average. Its competing phases and elements may have used any of our builds. Put on one zero, their energies agreed within 0.13 meV per atom in nine of ten, but about one magnetic run in fifty ended in another state."}, "notes": ["A learned potential took the relaxation's first steps, and DFT finished it. No distortion of lower symmetry was looked for, except any that an order of spins or orbitals brings, so the crystal may be unstable against one.", "The hull is built from a list of measured and predicted phases of these elements, in the same method. Most of those were relaxed by a learned potential and then loosely by DFT, which in a few left the potential's cell as it was.", "In our tests the cohesive energies of 22 transition metals missed by 0.4 eV per atom on average, and a compound carries its elements' errors in proportion.", "A label such as S1 counts that element's sites, in the structure's order.", "Our list of phases has no other structure of this formula, so none was compared.", "r²SCAN can choose the wrong magnetic order, or give one to a crystal that really has none."], "caution": "Some of these results are doubtful; see the notes after them.", "structure": {"cell": {"a": 10.338}, "sites": [["Na", "4a", 0, 0, 0], ["In", "4c", 0.25, 0.25, 0.25], ["Cr", "16e", 0.6296, 0.6296, 0.6296], ["S", "16e", 0.3889, 0.3889, 0.3889], ["S", "16e", 0.8579, 0.8579, 0.8579]], "relaxed_in": "r²SCAN", "before_relaxation": {"source": "a calculated one, made by putting other elements into a structure from the Materials Project or the Crystallography Open Database and relaxing it with the learned potential PET-OMat", "space_group": "F-43m", "cell": {"a": 10.367}, "sites": [["Na", "4a", 0, 0, 0], ["In", "4c", 0.25, 0.25, 0.25], ["Cr", "16e", 0.6295, 0.6295, 0.6295], ["S", "16e", 0.3902, 0.3902, 0.3902], ["S", "16e", 0.857, 0.857, 0.857]]}}, "values": {"formation_energy_eV_per_atom": -1.054, "energy_above_hull_meV_per_atom": 8, "cohesive_energy_eV_per_atom": 3.99, "band_gap_eV": 1.09, "gap_is_direct": false, "least_direct_gap_eV": 1.33, "density_g_per_cm3": 3.62, "volume_Å3_per_atom": 19.73, "magnetic_order": "ferromagnetic", "kind_of_order_is_decided_in_this_method": true, "net_moment_μB_per_formula_unit": 12.0, "dimensions_of_bonding": 3, "is_polar": false, "nearest_neighbours_Å": {"Cr–S": 2.37, "In–S": 2.49, "Na–S": 2.54}, "neighbours": {"Na": "4 S at 2.54 Å [NaS₄ tetrahedron]", "In": "4 S at 2.49 Å [InS₄ tetrahedron]", "Cr": "6 S (3 at 2.37 and 3 at 2.50 Å) [CrS₆ octahedron, angles 81 to 98°]", "S1": "1 In at 2.49 Å and 3 Cr at 2.50 Å", "S2": "3 Cr at 2.37 Å and 1 Na at 2.54 Å"}, "shortest_distances_of_other_pairs_Å": {"Cr–Cr": 3.52}, "lowest_mixture_of_other_formulas": [{"formula": "Cr2S3", "space_group": "R-3", "share_of_atoms": 0.714, "formation_energy_eV_per_atom": -1.044, "structure_is_from": "the Materials Project"}, {"formula": "NaInS2", "space_group": "R-3m", "share_of_atoms": 0.286, "formation_energy_eV_per_atom": -1.107, "structure_is_from": "the Materials Project"}], "energy_above_that_mixture_meV_per_atom": 8}, "notes_on_the_results": {"notes": ["Through its 4 S, Na shares corners with 12 Cr. Through its 4 S, In shares corners with 12 Cr. Through its 6 S, Cr shares edges with 6 Cr, and corners with 3 Na and 3 In.", "The formation energy is relative to bcc Na, tetragonal In, antiferromagnetic bcc Cr and orthorhombic S₈.", "The gap depends on the magnetic order: on the k-points of the final runs in r²SCAN, an order with opposed spins at +4.8 meV per Cr has a gap about 0.6 eV wider than the given order's.", "The band gap runs from the top of the valence bands at a point near k = (0.54, 0.48, 0) in the majority spin to the bottom of the conduction bands at Γ in the other. The least direct gap within one spin lies at Γ. Here k is in the reciprocal axes of the conventional cell.", "Without a U, the gap in r²SCAN of a compound with moments on an open d shell can be several times too narrow."]}, "run_times": {"relaxation_and_ground_state": ["The learned potential PET-OMat, first guess at the structure, which DFT may not use (14 atoms): 8 s on 4 vCPUs (AMD EPYC).", "r²SCAN single point, 11 runs: from 7 s (14 atoms, 3×3×3 k-mesh, light settings) to 39 s (14 atoms, 6×6×6 k-mesh, spin-polarised) on 4 vCPUs (Intel Xeon), summing to 4.0 min.", "r²SCAN single point (28 atoms, 108 k-points, spin-polarised): 10 s on 16 vCPUs (AMD EPYC).", "r²SCAN relaxation (14 atoms, 4×4×4 k-mesh, spin-polarised, 6 steps): 7 s on 16 vCPUs (AMD EPYC).", "r²SCAN single point with band energies, 2 runs (14 atoms, 6×6×6 k-mesh, spin-polarised): 6 s (bands at 12 k-points) and 19 s (bands at 21 k-points) on 16 vCPUs.", "r²SCAN single point with band energies (14 atoms, 6×6×6 k-mesh, bands at 10 k-points, spin-polarised): 50 s on 4 vCPUs (Intel Xeon).", "Together these used 31 vCPU-minutes."]}}